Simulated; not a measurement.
{"material": "amorphous SiO₂/largely crystalline HfO₂ with an oxide layer of 50% Ga and 50% Po", "family": "dipole layers between amorphous silica and largely crystalline hafnia", "design": {"dopant": "Ga", "codopant": "Po", "share": 50}, "added_cations_1e14_per_cm2": {"Ga": 3.63, "Po": 3.63}, "method": "Learned potentials made this structure. NEP89 quenched the two films, and PET-MAD relaxed them, and then, with every mass set to 25 u, melted the middle of the stack at 5000 K, held it at 3200 K for 4.5 ps, cooled it to 1400 K in 9 ps and then to 100 K, and relaxed it. r²SCAN at 500 eV (PAW, Γ point, dipole correction) then relaxed it for up to 12 steps, towards 0.12 eV/Å. Atoms tagged 0 stayed where the potentials put them, and those tagged 2 moved as one body. The undoped stacks' and crystalline oxides' values were calculated beforehand in the DFT code, with the same PAW files. A threshold shift is the vacuum step of a blank, which is the same stack with a layer of HfO₂, less this stack's.", "check_against_measurements": "This method missed its check: for six elements, differences between mean shifts were 0.32 V off, where 0.25 was allowed and predicting no change gives 0.44. That supports a large change's direction, and not its size. The other quantities are unchecked. No measured shift was compared for Ga. No measured shift was compared for Po.", "limits": "There is no silicon channel, gate metal or fixed charge, and the layer was put at the interface by hand. The potentials have no explicit long-range electrostatics. PET-MAD's energies favour large dipoles more than r²SCAN's do, so it probably exaggerates differences between layers. The slab's free faces can set its gap. The melt's height is fixed by an assumed volume for each oxide, which the added thickness mostly repeats.", "note": "This is one small glass. Its step scatters from glass to glass by 0.6 to 1.2 V, depending on the layer, so only the mean of many is a prediction. A state's shares are as the DFT code divides it among the atoms, and another division would give other shares.", "zero_of_the_shifts": "The blank only adds HfO₂ to HfO₂, which should shift nothing, yet its vacuum step lies 0.26 ± 0.05 V from that of the stack with no layer, for an unknown cause. So the zero of these shifts is unsure by about that much, and those from the blank were mostly more negative than the measured ones.", "threshold_shift_of_all_cells_V": {"mean": -0.516, "standard_error": 0.066, "cells": 127, "mean_from_the_stack_with_no_layer": -0.252}, "r2SCAN": {"vacuum_step_hafnia_less_silica_eV": -0.471, "slab_gap_eV": 2.552, "highest_filled_state_shares": {"O": 0.93, "Si": 0.0, "Hf": 0.04, "Ga": 0.01, "Po": 0.02}, "lowest_empty_state_shares": {"O": 0.47, "Si": 0.02, "Hf": 0.01, "Ga": 0.01, "Po": 0.49}, "threshold_shift_V": -0.924, "largest_force_left_eV_per_angstrom": 0.335, "dopants": {"Ga": {"effective_coordination_number": 4.18, "oxygen_bond_angstrom": 1.881, "share_of_its_oxygens_on_Si": 0.18, "share_of_its_oxygens_on_Hf": 0.71}, "Po": {"effective_coordination_number": 3.55, "oxygen_bond_angstrom": 2.052, "share_of_its_oxygens_on_Si": 0.13, "share_of_its_oxygens_on_Hf": 0.73}}, "Si_O_Si_bridges": 45, "oxygens_on_one_Si": 6, "O_O_bonds": 0}, "structure_from_the_learned_potentials": {"cell_angstrom": [10.5, 10.5, 29.0], "elements": "O O Si O Si O O O O O Si Si O O O O O O O Si O O Si O O O O O Si O O O O Si O Si O Si O O Si O O O Si O O O Si O Si Si Si Si Si O O O O O O O O O Si Si Si Si O Si O Si O O O Hf O O O O O O O Hf Hf O O O O O Hf Hf O O O O O O Hf Hf O O Hf O Hf O O Hf Hf O Hf Hf O O Hf O Hf O O Hf O O O O O O Hf O Hf O O Hf O O O Hf O Hf Hf O O Hf Hf O O O Ga O Po O Ga O O O O O Ga O O Po Po O Ga Po O O", "tags": "1110110010000111110001001100101010111010100110110100000000110000011111112122121211122221112122111121111112211221122212222121222211221112112221121111111111111111111111", "positions_angstrom": [[2.751, 4.17, 12.807], [10.3, 3.98, 9.271], [1.941, 0.474, 9.332], [2.556, 7.418, 8.591], [1.129, 4.334, 12.767], [7.325, 3.835, 12.334], [2.048, 0.667, 7.764], [3.734, 3.728, 5.83], [1.126, 9.631, 9.668], [0.396, 8.59, 7.546], [4.088, 7.032, 8.24], [5.14, 9.681, 6.711], [4.251, 5.845, 7.153], [7.825, 6.387, 16.438], [5.243, 7.851, 12.029], [0.786, 5.772, 12.082], [0.563, 7.224, 10.02], [5.397, 5.318, 11.578], [7.866, 5.01, 7.441], [4.957, 4.532, 6.515], [5.914, 10.472, 7.913], [8.144, 0.062, 9.251], [1.022, 4.642, 8.404], [4.654, 8.32, 7.45], [6.652, 1.79, 10.82], [6.299, 9.011, 10.071], [7.579, 8.41, 7.742], [7.849, 2.363, 8.18], [0.041, 2.769, 10.337], [9.134, 9.117, 5.669], [0.476, 3.249, 11.792], [1.551, 3.405, 7.492], [7.134, 4.366, 9.784], [1.189, 8.236, 8.894], [7.34, 1.539, 13.492], [4.619, 6.667, 11.16], [5.068, 2.731, 13.093], [7.139, 3.821, 8.26], [3.035, 1.706, 11.974], [9.204, 5.132, 5.298], [3.418, 2.705, 13.155], [6.347, 9.361, 5.636], [3.873, 10.435, 6.038], [2.011, 5.096, 9.615], [6.028, 9.216, 11.661], [7.524, 7.031, 5.555], [7.957, 6.276, 11.412], [1.174, 1.762, 9.855], [2.306, 0.413, 6.18], [3.372, 0.185, 10.014], [7.704, 5.474, 5.893], [7.001, 9.549, 8.736], [0.225, 5.644, 5.686], [2.143, 3.384, 5.95], [7.676, 8.526, 6.116], [5.615, 3.677, 7.731], [6.231, 4.824, 5.486], [2.024, 1.841, 5.447], [4.906, 6.726, 9.561], [9.153, 2.018, 10.549], [0.423, 7.21, 5.23], [0.58, 5.734, 7.279], [1.295, 9.807, 5.514], [1.266, 4.502, 5.121], [0.193, 8.676, 5.954], [6.957, 4.987, 11.258], [1.624, 6.231, 10.746], [7.873, 1.588, 9.69], [3.02, 6.742, 11.352], [6.546, 2.39, 12.386], [4.963, 10.385, 12.032], [3.41, 0.174, 11.653], [9.417, 6.767, 22.044], [4.416, 7.231, 16.583], [7.667, 9.52, 23.818], [5.92, 8.231, 23.438], [4.266, 2.86, 20.081], [2.422, 4.247, 21.854], [6.589, 8.377, 17.836], [4.171, 1.837, 23.877], [6.002, 0.47, 18.476], [7.784, 9.582, 15.403], [4.163, 5.373, 20.27], [9.424, 2.988, 23.442], [0.669, 0.403, 22.344], [5.925, 4.239, 21.858], [0.673, 1.837, 23.871], [7.57, 2.895, 19.507], [0.784, 8.038, 20.064], [3.007, 10.359, 17.896], [9.418, 8.232, 23.437], [9.446, 9.266, 19.741], [4.165, 9.521, 23.812], [7.669, 7.079, 23.865], [5.884, 5.762, 18.449], [10.403, 2.55, 19.288], [4.287, 8.107, 19.479], [1.808, 9.112, 15.146], [7.669, 5.648, 22.338], [9.262, 3.99, 19.843], [7.59, 2.152, 16.772], [0.397, 4.077, 14.176], [6.01, 9.34, 19.687], [0.116, 2.729, 16.458], [2.486, 9.209, 19.65], [4.166, 7.081, 23.864], [4.169, 4.276, 23.81], [2.583, 4.118, 19.744], [8.465, 10.437, 13.863], [0.665, 9.522, 23.809], [4.168, 5.65, 22.338], [7.695, 6.772, 18.531], [9.5, 7.788, 18.322], [7.673, 1.835, 23.879], [4.17, 0.403, 22.35], [0.671, 4.278, 23.806], [3.305, 8.972, 16.333], [5.923, 9.49, 21.86], [2.42, 6.769, 22.04], [5.924, 2.985, 23.445], [2.422, 1.517, 22.056], [4.945, 9.313, 15.278], [5.919, 6.763, 22.048], [5.254, 3.278, 17.939], [2.417, 9.493, 21.854], [9.422, 4.242, 21.855], [2.422, 2.989, 23.44], [5.922, 1.514, 22.063], [4.197, 1.458, 18.527], [2.648, 2.229, 14.503], [9.42, 1.518, 22.058], [7.671, 0.4, 22.351], [0.661, 5.19, 20.104], [7.684, 5.385, 20.224], [9.216, 0.238, 18.225], [2.418, 8.233, 23.434], [7.117, 7.219, 14.032], [5.859, 4.176, 19.726], [0.668, 5.652, 22.332], [7.674, 4.276, 23.813], [9.413, 9.492, 21.858], [0.768, 6.695, 18.465], [6.403, 8.147, 15.811], [0.67, 7.082, 23.86], [7.742, 0.138, 20.258], [7.664, 8.129, 20.087], [4.192, 6.592, 18.32], [0.382, 6.184, 16.401], [8.852, 6.998, 13.157], [2.592, 5.539, 18.324], [0.821, 2.322, 14.796], [0.799, 0.073, 19.981], [9.86, 8.893, 13.267], [4.587, 1.407, 16.396], [2.296, 9.738, 12.327], [10.485, 0.785, 14.087], [1.073, 9.753, 13.659], [4.114, 0.093, 20.216], [2.368, 2.518, 18.458], [9.391, 4.946, 16.113], [5.859, 2.853, 16.045], [7.423, 9.46, 12.42], [7.677, 1.274, 18.525], [0.651, 1.269, 17.97], [2.099, 8.067, 17.903], [9.271, 5.122, 18.18]]}, "structure_after_r2SCAN": {"cell_angstrom": [10.5, 10.5, 29.0], "elements": "O O Si O Si O O O O O Si Si O O O O O O O Si O O Si O O O O O Si O O O O Si O Si O Si O O Si O O O Si O O O Si O Si Si Si Si Si O O O O O O O O O Si Si Si Si O Si O Si O O O Hf O O O O O O O Hf Hf O O O O O Hf Hf O O O O O O Hf Hf O O Hf O Hf O O Hf Hf O Hf Hf O O Hf O Hf O O Hf O O O O O O Hf O Hf O O Hf O O O Hf O Hf Hf O O Hf Hf O O O Ga O Po O Ga O O O O O Ga O O Po Po O Ga Po O O", "tags": "1110110010000111110001001100101010111010100110110100000000110000011111112122121211122221112122111121111112211221122212222121222211221112112221121111111111111111111111", "positions_angstrom": [[2.973, 4.076, 12.724], [10.36, 3.945, 9.317], [2.068, 0.451, 9.341], [2.556, 7.418, 8.591], [1.352, 4.232, 12.744], [7.527, 3.832, 12.286], [2.048, 0.667, 7.764], [3.734, 3.728, 5.83], [1.212, 9.63, 9.676], [0.396, 8.59, 7.546], [4.088, 7.032, 8.24], [5.14, 9.681, 6.711], [4.251, 5.845, 7.153], [8.671, 6.353, 16.477], [5.36, 7.733, 12.051], [0.915, 5.664, 12.094], [0.595, 7.228, 10.058], [5.415, 5.213, 11.557], [7.866, 5.01, 7.441], [4.957, 4.532, 6.515], [5.914, 10.472, 7.913], [8.183, 0.038, 9.199], [1.022, 4.642, 8.404], [4.654, 8.32, 7.45], [6.81, 1.763, 10.804], [6.419, 8.94, 10.091], [7.579, 8.41, 7.742], [7.849, 2.363, 8.18], [0.179, 2.717, 10.353], [9.134, 9.117, 5.669], [0.579, 3.161, 11.834], [1.551, 3.405, 7.492], [7.155, 4.33, 9.777], [1.189, 8.236, 8.894], [7.697, 1.431, 13.368], [4.666, 6.587, 11.158], [5.393, 2.677, 13.115], [7.139, 3.821, 8.26], [3.4, 1.702, 11.895], [9.204, 5.132, 5.298], [3.753, 2.673, 13.112], [6.347, 9.361, 5.636], [3.873, 10.435, 6.038], [2.041, 5.111, 9.587], [6.186, 9.065, 11.682], [7.524, 7.031, 5.555], [7.858, 6.324, 11.322], [1.377, 1.768, 9.901], [2.306, 0.413, 6.18], [3.52, 0.113, 9.976], [7.704, 5.474, 5.893], [7.001, 9.549, 8.736], [0.225, 5.644, 5.686], [2.143, 3.384, 5.95], [7.676, 8.526, 6.116], [5.615, 3.677, 7.731], [6.231, 4.824, 5.486], [2.024, 1.841, 5.447], [4.921, 6.714, 9.558], [9.312, 1.909, 10.476], [0.423, 7.21, 5.23], [0.58, 5.734, 7.279], [1.295, 9.807, 5.514], [1.266, 4.502, 5.121], [0.193, 8.676, 5.954], [6.997, 4.956, 11.243], [1.671, 6.214, 10.755], [7.984, 1.567, 9.65], [3.074, 6.731, 11.356], [6.83, 2.348, 12.365], [5.219, 10.307, 12.025], [3.668, 0.148, 11.613], [10.305, 6.555, 22.096], [5.116, 7.156, 16.707], [8.555, 9.308, 23.87], [6.808, 8.019, 23.49], [5.159, 2.691, 20.099], [3.31, 4.035, 21.907], [7.358, 8.224, 17.93], [5.059, 1.625, 23.929], [6.84, 0.318, 18.502], [8.324, 9.376, 15.314], [5.054, 5.188, 20.298], [10.312, 2.776, 23.494], [1.557, 0.191, 22.396], [6.813, 4.027, 21.91], [1.561, 1.625, 23.923], [8.478, 2.733, 19.398], [1.644, 7.819, 20.154], [3.782, 10.211, 17.968], [10.306, 8.02, 23.489], [10.301, 9.122, 19.799], [5.053, 9.309, 23.864], [8.557, 6.868, 23.917], [6.742, 5.599, 18.462], [11.313, 2.365, 19.45], [5.114, 7.93, 19.565], [2.356, 9.183, 15.216], [8.557, 5.436, 22.39], [10.138, 3.822, 19.888], [8.36, 1.754, 16.597], [0.778, 3.962, 14.224], [6.844, 9.195, 19.748], [0.859, 2.637, 16.655], [3.319, 9.016, 19.732], [5.054, 6.87, 23.916], [5.057, 4.065, 23.862], [3.452, 3.947, 19.806], [8.999, 10.501, 13.989], [1.553, 9.311, 23.861], [5.056, 5.438, 22.39], [8.534, 6.655, 18.604], [10.345, 7.666, 18.391], [8.561, 1.623, 23.931], [5.058, 0.191, 22.402], [1.559, 4.066, 23.858], [3.881, 8.867, 16.378], [6.811, 9.278, 21.912], [3.308, 6.558, 22.092], [6.812, 2.774, 23.497], [3.31, 1.306, 22.108], [5.533, 9.215, 15.355], [6.807, 6.552, 22.1], [6.173, 3.09, 17.929], [3.305, 9.281, 21.906], [10.31, 4.03, 21.907], [3.31, 2.777, 23.492], [6.81, 1.302, 22.115], [5.039, 1.289, 18.577], [3.094, 2.152, 14.486], [10.308, 1.306, 22.11], [8.559, 0.188, 22.403], [1.53, 4.991, 20.159], [8.537, 5.194, 20.27], [10.099, 0.086, 18.245], [3.306, 8.022, 23.486], [7.325, 6.904, 14.181], [6.749, 3.999, 19.742], [1.556, 5.44, 22.385], [8.562, 4.064, 23.865], [10.301, 9.281, 21.91], [1.584, 6.512, 18.554], [6.926, 7.988, 15.937], [1.558, 6.87, 23.912], [8.608, -0.033, 20.282], [8.506, 7.964, 20.15], [5.034, 6.421, 18.426], [1.24, 6.049, 16.449], [8.736, 7.313, 12.904], [3.433, 5.389, 18.4], [1.33, 2.285, 14.935], [1.656, -0.12, 20.029], [10.24, 9.077, 13.202], [5.253, 1.272, 16.417], [2.57, 9.757, 12.344], [10.909, 0.801, 14.297], [1.451, 9.717, 13.768], [4.983, -0.088, 20.256], [3.227, 2.372, 18.506], [10.156, 4.95, 16.205], [6.637, 2.583, 16.034], [7.667, 9.138, 12.452], [8.532, 1.082, 18.478], [1.502, 1.147, 18.052], [2.858, 7.934, 17.964], [10.148, 5.04, 18.269]]}, "run_times": ["melt and quench of 2 cells with the learned potential PET-MAD, 64 runs (166 atoms): 2,006 to 6,921 s each on 4 vCPUs (AMD EPYC, Intel Xeon).", "r²SCAN relaxation, 128 runs (166 atoms): 451 to 1,874 s each on 16 vCPUs (AMD EPYC, Intel Xeon).", "HSE06 single point, 4 runs (166 atoms): 658 to 1,834 s each on 16 vCPUs (AMD EPYC, Intel Xeon)."]}